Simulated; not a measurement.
{"formula": "TlMnCl3", "space_group": "Pm-3m", "property": "relaxed structure and ground state", "method": {"name": "PBE+U (U = 3.9 eV on Mn)", "program": "dft", "in_general": "The crystal is relaxed with density functional theory in a plane-wave PAW code, using PBE+U, with spin. That is PBE, a GGA functional, with Dudarev's U of 2.4 eV on V, 2.8 eV on Cr, 3.9 eV on Mn, 3.5 eV on Fe, 3.32 eV on Co, 6.2 eV on Ni, 4.38 eV on Mo and 6.2 eV on W. DFT starts from a learned potential's guess (PET-MAD or PET-OMat) where that lies near the starting structure, and from the starting structure too where the guess goes far. A few collinear magnetic orders are tried wherever a moment survives, and the relaxation keeps the starting symmetry unless such an order, or an order of the orbitals, lowers it. All this is at 0 K, for perfectly ordered crystals, without zero-point energy, spin–orbit coupling or long-range dispersion forces. Each U acts on the metal's d orbitals, made orthogonal to its neighbours' orbitals. The values are those that Wang et al. use (2021, Sci. Rep. 11, 15496), but we refitted V's, Cr's and Fe's to measured enthalpies, since theirs act on other orbitals and are too strong on these. With a U the d electrons can settle in several states, so the DFT code searches for the lowest within the cell. Where its orbitals have less symmetry than the crystal, the atoms are free to follow.", "caveats": ["Spin–orbit coupling, which is left out, may narrow this gap. In our tests on 202 insulators with thallium, pooled over methods from PBE and r²SCAN to hybrids and G₀W₀, it took 0.15 eV off the gap in the median, and up to 1.0.", "The reference energies of O₂, F₂, Cl₂ and each metal with a U, and most values of U, were fitted to measured formation enthalpies, which may have included this crystal's."]}, "structure": {"cell": {"a": 5.105}, "sites": [["Tl", "1a", 0, 0, 0], ["Mn", "1b", 0.5, 0.5, 0.5], ["Cl", "3c", 0, 0.5, 0.5]], "relaxed_in": "PBE+U (U = 3.9 eV on Mn)", "starting_structure": "a calculated one from the Materials Project", "before_relaxation": {"space_group": "Pm-3m", "cell": {"a": 5.069}, "sites": [["Tl", "1a", 0, 0, 0], ["Mn", "1b", 0.5, 0.5, 0.5], ["Cl", "3c", 0, 0.5, 0.5]]}}, "values": {"volume_Å3_per_atom": 26.6, "density_g_per_cm3": 4.57, "formation_energy_eV_per_atom": -1.457, "band_gap_eV": 4.13, "least_direct_gap_eV": 4.18, "magnetic_order": "antiferromagnetic", "net_spin_moment_μB_per_formula_unit": 0.0, "largest_atomic_spin_moment_μB": 4.47}, "notes_on_the_results": {"notes": ["Relaxed TlMnCl₃: space group Pm-3m, 5 atoms in the primitive cell, 26.60 Å³ per atom, 4.57 g/cm³", "Neighbours: Tl has 12 Cl at 3.61 Å [TlCl₁₂ cuboctahedron]. Mn has 6 Cl at 2.55 Å [MnCl₆ octahedron]. Cl has 2 Mn at 2.55 Å (180° apart) and 4 Tl at 3.61 Å.", "Formation energy: −1.457 eV per atom, from hcp Tl (space group P6_3/mmc), Mn's fitted energy and Cl₂'s fitted energy.", "Magnetism: antiferromagnetic, with no net moment. Spins are opposed in all of the Mn–Mn pairs at 5.10 Å and in none at 7.22 Å. The spins form alternating (111) layers, 2.9 Å apart. The pairs that Cl bridges at over 140° are Mn–Cl–Mn at 5.10 Å (180°), all opposed. The moments within atomic spheres, whose radii are about 0.4 of each atom's shortest bond and so grow with it, are Mn ±4.47 μB.", "This is the lowest state found from four collinear starts. On the structure relaxed from parallel spins, rougher runs with fewer k-points give the states these energies in meV per Mn, by the share of Mn–Mn pairs that are opposed: this order (all at 5.12 Å), −26; 2/3 at 5.12 Å, −19.3; 1/3 at 5.12 Å, −10.9; parallel, 0. With each relaxed and with the full k-points, this state lies 26 meV per Mn below parallel spins.", "Occupations of the d shells' natural orbitals, out of 1 for each spin, with U = 3.9 eV on Mn: Mn, majority 1.00 × 3, 0.99 × 2 and minority 0.09 × 2, 0.02 × 3.", "Band gap (PBE+U): 4.13 eV, indirect. The least direct gap is 4.18 eV. That is in the zone of the magnetic cell, which is twice as large as the crystal's primitive cell and folds its bands. Spin–orbit coupling, which is left out, may narrow this gap. In our tests on 202 insulators with thallium, pooled over methods from PBE and r²SCAN to hybrids and G₀W₀, it took 0.15 eV off the gap in the median, and up to 1.0."]}, "run_times": {"this_calculation": ["The learned potential PET-OMat, first guess at the structure, which DFT may not use (5 atoms): 7 s on 4 vCPUs (AMD EPYC).", "PBE+U single point, 6 runs (spin-polarised): from 3 s (10 atoms, 3×3×3 k-mesh, light settings) to 4 s (10 atoms, 32 k-points, light settings) on 4 vCPUs (AMD EPYC), summing to 21 s.", "PBE+U relaxation, 3 runs (spin-polarised): from 5 s (5 atoms, 250 k-points, 2 steps) to 8 s (10 atoms, 5×5×5 k-mesh, 4 steps) on 4 vCPUs (AMD EPYC), summing to 19 s.", "PBE+U single point with band energies, 2 runs (10 atoms, 5×5×5 k-mesh, spin-polarised): 7 s (bands at 21 k-points) and 7 s (bands at 5 k-points) on 4 vCPUs (AMD EPYC).", "Together these used 4.1 vCPU-minutes."]}}